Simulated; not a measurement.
{"formula": "CdZnTe2", "space_group": "R3m", "property": "point defect", "of": {"defect": "interstitial Cd"}, "method": {"name": "r²SCAN+rVV10 supercell at one k-point, searched from several starting structures in PBEsol, corrected for its size, and set against HSE06's band edges", "program": "VASP 6.6.1, with our DFT code for the band edges and the permittivity, and pydefect 0.10.1 for the correction", "known_error": "This sort of defect wasn't checked systematically, but donors' levels deeper than 0.1 eV were 0.4 eV from measured ones on average, and anion vacancies' 0.6 eV; formation energies were 0.5 eV off for Schottky and Frenkel pairs, nearly all in halides, and a like calculation of neutral oxygen vacancies was 0.8 eV off."}, "notes": ["Charges from +2 to 0 were calculated, in a supercell of 48 atoms whose images lie 11.8 Å apart. There, at one mean-value k-point, away from Γ, VASP relaxed seven defect structures with PBEsol, and then, with r²SCAN+rVV10, the best at each charge that the defect held. A relaxation stops, often at its first step in the second functional, once it is predicted to gain under 4 meV more in the first or 8 meV in the second, and that gain is counted. One that runs out of steps may have up to 50 meV left. The size correction (after Kumagai and Oba) uses a static permittivity of 10.5 to 10.7 by axis.", "The remaining notes are on the crystal's structure and ground state.", "The gap in r²SCAN+rVV10 is typically 20 to 30% too narrow, by our tests.", "With spin–orbit coupling a gap in r²SCAN+rVV10 is usually too narrow, so it needn't be nearer the real one than the gap without."], "caution": "Some of these results are doubtful; see the notes after them.", "structure": {"cell": {"a": 4.446, "c": 21.933}, "sites": [["Cd", "3a", 0, 0, 0], ["Zn", "3a", 0, 0, 0.4977], ["Te", "3a", 0, 0, 0.128], ["Te", "3a", 0, 0, 0.6176]], "relaxed_in": "r²SCAN+rVV10", "starting_structure": "a calculated one from the Alexandria database"}, "values": {"host_band_gap_eV": 1.69, "stable_charges": [2, 1, 0], "further_charges_may_be_stable": true, "transition_levels": [{"charges": "+2/+1", "above_valence_band_eV": 1.3, "below_conduction_band_eV": 0.39}, {"charges": "+1/0", "above_valence_band_eV": 1.31, "below_conduction_band_eV": 0.37}], "formation_energy_with_fermi_level_at_valence_band_top_eV": {"+2": -0.11, "+1": 1.19, "0": 2.51}, "formation_energy_with_fermi_level_in_mid_gap_eV": 1.58, "growth_for_these_energies": {"favours_the_defect": "most", "chemical_potentials_from_elements_at_0_K_eV": {"Cd": 0.0}, "in_equilibrium_with": ["the phases into which the crystal would decompose, in its place", "elemental Cd"]}, "opposite_growth": {"chemical_potentials_from_elements_at_0_K_eV": {"Cd": -1.03}, "in_equilibrium_with": ["the phases into which the crystal would decompose, in its place", "elemental Te", "solid CdTe from the Materials Project"], "adds_to_formation_energy_eV": 1.03}, "unpaired_electrons": {"+2": 0, "+1": 1, "0": 0}, "capture_of_a_carrier": {"charge_before": 1, "captures": "hole", "zero_phonon_line_eV": 1.3, "relaxation_energy_eV": 0.47, "mean_phonon_energy_meV": null, "huang_rhys_factor": null, "classical_barrier_to_nonradiative_capture_eV": null, "emission_peak_if_radiative_eV": 0.83, "emission_width_at_300_K_eV": 0.37}}, "ground_state": {"method": "r²SCAN+rVV10", "program": "our DFT code", "energy_above_hull_meV_per_atom": 21, "magnetic_order": "none"}, "notes_on_the_results": {"notes": ["Aligned by the mean electrostatic potential, HSE06's valence-band top lies 0.23 eV below r²SCAN+rVV10's, and its conduction-band bottom 0.22 eV above r²SCAN+rVV10's, whose gap is 1.23 eV with the supercell's settings. These values leave out spin–orbit coupling, which narrows the ground state's gap by 0.27 eV. Unless it is said below, a deep level stays put while those edges move, so its depth changes by that edge's shift.", "At a charge of +2, it has 4 Te at 2.80 to 2.84 Å, 3 Cd at 3.20 to 3.25 Å and 3 Zn at 3.28 to 3.31 Å. At a charge of +1, with one unpaired electron and 31% of the atoms' spin on one Cd, it has 4 Te at 2.92 to 2.96 Å, 3 Cd at 3.07 to 3.20 Å and 3 Zn at 3.18 to 3.30 Å. At a charge of 0, it has 3 Cd at 2.94 to 3.13 Å, 4 Te at 3.03 to 3.09 Å and 3 Zn at 3.08 to 3.26 Å.", "These energies put the crystal 21 meV per atom above its competing phases of other formulas, which is within the functional's error, so it is taken as level with them, which narrows the chemical potentials' range or fixes them.", "At a charge of +1 the defect can capture a hole from the valence-band top, which frees 1.30 eV. The atoms then rearrange, by 68.3 amu^½ Å in mass-weighted distance, and give 0.47 eV to phonons, so the emission peaks at 0.83 eV. Of that relaxation, 0.06 eV is the correction for the cell's size, mostly for the ions' polarisation beyond it. The motion and its forces are only those within the cell. An atom moves by 1.5 Å or more, so that distance is too long if a like site lies nearer. By the forces that set off that motion, the phonons' mean energy is 13 meV, and so the Huang–Rhys factor is 37. That makes the band 0.18 eV wide at half its height in the cold, and 0.37 eV at 300 K. The two states' parabolas cross 0.36 eV up, which is the classical barrier to capture without light. Any error in HSE06's gap passes into these energies. One pair of parabolas doesn't describe so long a move, so the phonons' energy, the Huang–Rhys factor and the barrier can't be trusted. In our tests in GaN, this method's emission peaks were 0.15 to 0.9 eV too low.", "No run was made at a negative charge, since the search stops where PBEsol shows no level of the defect's own for more electrons, so such a state isn't ruled out.", "With the Fermi level less than 0.05 eV above the valence-band top its energy is below zero, so it would form until it had pushed the Fermi level back.", "The charge +1 is stable by only 0.01 eV, which is within this method's error, so it may not be stable at all. Each charge's spin was chosen at a k-point that splits degenerate levels, and in PBEsol unless another came close there, so a higher one may be the true one. Only its likeliest places were calculated, so a lower one may have been missed. Only the nearest neighbours are listed, so longer bonds may be left out.", "The remaining notes are on the crystal's structure and ground state.", "Another structure of this formula, one from the Materials Project in space group I-42d, lies 18 meV per atom below the crystal."]}, "run_times": {"this_property": ["Our DFT code, r²SCAN single point, 2 runs (4 atoms): 6 s (108 k-points) and 7 s (338 k-points) on 4 vCPUs (AMD EPYC).", "Our DFT code, r²SCAN single point with band energies, 3 runs (4 atoms): from 4 s (108 k-points, bands at 3 k-points) to 15 s (196 k-points, bands at 4 k-points) on 4 vCPUs (AMD EPYC), summing to 27 s.", "Our DFT code, HSE06 single point (4 atoms, 108 k-points): 17 s on 16 vCPUs (AMD EPYC).", "Our DFT code, r²SCAN DFPT Γ-point phonons, permittivity and Born charges with their ground state (4 atoms, 196 k-points, 784-point k-mesh for the density and further k-points of its own for the field's response): 33 s on 16 vCPUs (AMD EPYC).", "pydefect, finite-size charge corrections, 9 runs: 3 s each on 4 vCPUs (AMD EPYC), summing to 27 s.", "Its runs, timed or not, include those on the perfect crystal, and any on an element, but not those behind its hull of competing phases."]}}